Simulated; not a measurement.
{"formula": "C15H24Cl2FeN24O8", "space_group": "R3", "property": "effective masses", "method": {"name": "r²SCAN+rVV10 without spin–orbit coupling or phonons, as the bare bands' conductivity masses, averaged over each edge's carriers at 300 K", "program": "The DFT code and BoltzTraP2 26.3.1"}, "notes": ["A carrier's mass is the harmonic mean over directions.", "The distance to the next band is the least at one k-point, among the states within 0.1 eV of the edge.", "A density-of-states mass gives the effective density of states at 300 K, and can lie under the conductivity mass where a band isn't parabolic.", "Values are capped at 50 mₑ. A heavier mass is only rough, and the interpolation's noise can make it far too light.", "Coordinates of k are in the reciprocal axes of the conventional cell.", "The remaining notes are on the crystal's structure and ground state.", "The gap in r²SCAN+rVV10 is typically 20 to 30% too narrow, by our tests."], "caution": "Some of these results are doubtful; see the notes after them.", "values": {"electron_mass_mₑ": 11, "electron_masses_by_direction_mₑ": {"in the ab plane": 11, "along c": 9.2}, "electron_density_of_states_mass_mₑ": 6.7, "effective_density_of_conduction_states_at_300_K_per_cm3": 4.4e+20, "conduction_bottom_at": "Γ", "distance_to_the_next_conduction_band_eV": 0.14, "hole_mass_mₑ": "over 50", "hole_masses_by_direction_mₑ": {"in the ab plane": "over 50", "along c": "over 50"}, "hole_density_of_states_mass_mₑ": 23, "effective_density_of_valence_states_at_300_K_per_cm3": 2.7e+21, "valence_top_at": "zone-boundary point k = (0.5, 0, 0.5)", "distance_to_the_next_valence_band_eV": 0.06}, "structure": {"cell": {"a": 11.263, "c": 19.298}, "sites": [["Fe", "3a", 0, 0, 0.0047], ["C", "9b", 0.0405, 0.7534, 0.4824], ["C", "9b", 0.0531, 0.5412, 0.6085], ["C", "9b", 0.1395, 0.3631, 0.2019], ["C", "9b", 0.1336, 0.3836, 0.731], ["C", "9b", 0.1946, 0.1426, 0.51], ["O", "3a", 0, 0, 0.2542], ["O", "3a", 0, 0, 0.7781], ["O", "9b", 0.0307, 0.1341, 0.3547], ["O", "9b", 0.1312, 0.1089, 0.6776], ["N", "9b", 0.0014, 0.3775, 0.4484], ["N", "9b", 0.0172, 0.8658, 0.9474], ["N", "9b", 0.0559, 0.2791, 0.1444], ["N", "9b", 0.0742, 0.6845, 0.5362], ["N", "9b", 0.0812, 0.1898, 0.1148], ["N", "9b", 0.1053, 0.7557, 0.8929], ["N", "9b", 0.1446, 0.0068, 0.0634], ["N", "9b", 0.1932, 0.7411, 0.5678], ["H", "9b", 0.0122, 0.4992, 0.3626], ["H", "9b", 0.01, 0.4495, 0.6394], ["H", "9b", 0.0395, 0.5161, 0.9068], ["H", "9b", 0.0209, 0.6744, 0.1072], ["H", "9b", 0.0326, 0.5292, 0.13], ["H", "9b", 0.0845, 0.4109, 0.2238], ["H", "9b", 0.1364, 0.0725, 0.4681], ["H", "9b", 0.1261, 0.1239, 0.5538], ["Cl", "3a", 0, 0, 0.3286], ["Cl", "3a", 0, 0, 0.7036]], "relaxed_in": "r²SCAN+rVV10", "starting_structure": "a measured one from the Crystallography Open Database"}, "ground_state": {"method": "r²SCAN+rVV10", "program": "dft", "energy_above_hull_meV_per_atom": 527, "magnetic_order": "none"}, "notes_on_the_results": {"notes": ["The valence band comes within 0.02 eV of its top at Γ too.", "Holes, whose edge lies at the zone-boundary point k = (0.5, 0, 0.5): 1100 mₑ in the ab plane and 650 along c, with a harmonic mean of 880. Their band comes within 0.02 eV of that edge at Γ, where the gap counts as direct. Their density-of-states mass, with all bands and valleys, is 22.7 mₑ. At the edge's own wavevector, the next band lies 0.07 eV lower. Among the states within 0.1 eV of the edge, that vertical distance falls to about 0.06 eV.", "The remaining notes are on the crystal's structure and ground state.", "Its volume ends 8% smaller than in the measured structure from which it began.", "An atom of Fe has a shortest bond of 1.95 Å, against 2.20 in the starting structure. So it may have ended in a lower spin state than the real crystal's, and then the structure, moments and gap aren't the real one's."], "on_the_method": {"known_error": "We have no test on bands as narrow as its electrons' and holes', whose masses depend strongly on the functional, and whose real carriers often hop as small polarons."}}, "run_times": {"this_property": ["r²SCAN+rVV10 single point with band energies, 4 runs (74 atoms, 3×3×3 k-mesh): from 27 s (bands at 16 k-points) to 4.2 min (bands at 320 k-points) on 16 vCPUs (AMD EPYC), summing to 9.7 min.", "BoltzTraP2, band interpolation and Boltzmann transport (74 atoms, 9 bands, 66 irreducible k-points): 3 s on 4 vCPUs (AMD EPYC).", "Together these used 2.6 vCPU-hours."]}}